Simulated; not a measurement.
{"formula": "RaAgO2", "space_group": "P4/mmm", "property": "electric field gradients and quadrupole couplings", "method": {"name": "r²SCAN", "program": "dft", "known_error": "In our tests on 74 crystals, 83 quadrupole couplings of various elements lay typically 10% from the measured ones, and within 25% four times in five, though small ones can be far off."}, "notes": ["The gradients are for atoms at rest. Vzz is the tensor's principal value of largest size. A coupling is the size of eQVzz/h, for the isotope's tabulated quadrupole moment Q (Stone, IAEA, INDC(NDS)-0833, 2021).", "We haven't compared a gradient at Ra with measurement, so the known error doesn't cover it.", "The values leave out spin–orbit coupling.", "The remaining notes are on the crystal's structure and ground state.", "Rough estimates, from structures that learned potentials relaxed, put some other structures of this formula higher, and DFT didn't calculate them.", "Nearly all the compounds of Ra from which the hull is built are copies of like elements' compounds, so a missing competing phase is likelier than usual."], "caution": "Some of these results are doubtful; see the notes after them.", "values": {"sites": {"Ag": {"Vzz_1e21_V_per_m2": 11.8, "asymmetry": 0.0}, "Ra": {"Vzz_1e21_V_per_m2": -28.1, "asymmetry": 0.0}, "O": {"Vzz_1e21_V_per_m2": 17.3, "asymmetry": 0.21, "Vzz_axis": "at right angles to c (towards a neighbouring Ag)", "isotope": "17O", "quadrupole_coupling_size_MHz": 10.7, "highest_NQR_line_MHz": 3.18}}}, "structure": {"cell": {"a": 4.308, "c": 3.847}, "sites": [["Ag", "1a", 0, 0, 0], ["Ra", "1d", 0.5, 0.5, 0.5], ["O", "2f", 0, 0.5, 0]], "relaxed_in": "r²SCAN", "starting_structure": "a guess, made by putting other elements into another crystal's structure, with its cell estimated from like compounds, by learned potentials and a fit to DFT's volumes"}, "ground_state": {"method": "r²SCAN", "program": "dft", "energy_above_hull_meV_per_atom": 0, "magnetic_order": "none"}, "notes_on_the_results": {"notes": ["By Löwdin's projections, O's p orbital along the axis of Vzz holds 1.40 electrons, and the two across it 1.78 each on average. These counts move charge from anions to cations, so they compare only between sites with like neighbours, and to about 0.03 electron. In our tests such counts followed large changes of a gradient, but not always those of about 10%.", "At Ag and Ra, a coarser mesh of k-points may change the gradient by up to a quarter, or by 0.04 × 10²¹ V/m² where it is small.", "The remaining notes are on the crystal's structure and ground state.", "By the formula's charges, there are holes on its Ag or its anions, which r²SCAN may spread too far. So the real crystal may have moments or a gap, as most other salts with such holes do in our calculations."]}, "run_times": {"this_property": ["r²SCAN single point with electric field gradients (4 atoms, 13,520 k-points): 20 s on 16 vCPUs (AMD EPYC).", "r²SCAN single point with electric field gradients (4 atoms, 5,488 k-points): 31 s on 4 vCPUs (Intel Xeon).", "r²SCAN single point (4 atoms, 2,904 k-points): 41 s on 4 vCPUs (Intel Xeon).", "Together these used 10 vCPU-minutes."]}}